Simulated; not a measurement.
{"material": "amorphous Zn₀.₈Ga₀.₂O₁.₁ on GaN", "family": "amorphous insulators on GaN and silicon carbide", "design": {"channel": "GaN", "host": "Zn", "guest": "Ga", "share": 0.2, "nitrogen": 0}, "what": "one periodic stack of amorphous Zn₀.₈Ga₀.₂O₁.₁ and GaN(0001), with two interfaces", "formula": "Ga134Zn56H18N120O86", "method": "Quenched from the melt with the learned potential PET-MAD, and partly relaxed in r²SCAN with the channel's inner planes held. The barriers use this stack's line-up, HSE06 edges for the channel, and dielectric-dependent PBE0 edges for the vibrating glass. The channel is two mirrored halves, whose backs are capped with hydrogen and face each other across a gap.", "check_against_measurements": {"summary": "Barriers for holes were compared with 18 photoemission values from three groups, mostly of simple oxides on GaN. A change of insulator within one group's values was 0.63 eV off, against 1.03 eV for predicting no change, but among the metal oxides alone it was hardly better than predicting no change. Barriers for electrons failed the same check (1.6 eV off, no better than no change), and oxynitrides, the interface's own dipole and the other properties are unchecked.", "properties": {"barrier for holes": {"bar": "missed, with an error in a change of 0.63 eV, where 0.5 was allowed and predicting no change gives 1.03", "least_change_taken_as_resolved": "0.65 eV"}}, "failed": {"barrier for electrons": "an error in a change of 1.63 eV, against a bar of 0.50 and 1.60 for predicting no change"}}, "known_limit": "Against 12 measured cases on GaN and SiC, ten of this method's conduction edges were within about 0.8 eV, as often high as low. MgO's was about 3 eV too low, and that of an oxide of Al and Ti 1.5 eV too high. So a change in the barrier for electrons between insulators was no better than predicting none.", "caveats": ["By our own rule, a cell is partly crystallised if its cations' strongest Bragg peak is over half a perfect crystal's. Glassy ones have 0.15 to 0.4 of it, and some lie between.", "The hybrid's gaps of these glasses can miss those of real films by about 2 eV either way. Silica's is 9.9 eV against a measured 8.9 (Afanas'ev and Stesmans, 2000), and MgO's barriers on GaN are 2.3 eV for holes and 0.1 for electrons, against a measured 1.2 and 2.8 (Supardan and colleagues, 2019)."], "against_photoemission": "This very pair wasn't compared. In the check's ZnO on GaN, the barrier for holes is 0.71 eV below one group's measured value. This design may miss by another amount.", "quench_ps": 14.1, "partly_crystallised": false, "strongest_bragg_peak_of_the_cations": 0.326, "barriers_ev": {"electrons": -0.307, "holes": 0.58}, "r2scan_gap_at_one_k_point_ev": 1.761, "largest_force_left_ev_angstrom": 0.108, "structure_from_learned_potential": {"lattice_angstrom": [[9.567, 5.524, 0.0], [-9.567, 5.524, 0.0], [0.0, 0.0, 49.736]], "sites_fractional": [["Ga", 0.999, 0.4961, 0.5654], ["Ga", 0.1629, 0.8299, 0.564], ["Ga", 0.9982, 0.998, 0.5627], ["Ga", 0.1682, 0.3312, 0.5645], ["Ga", 0.3314, 0.6636, 0.565], ["Ga", 0.334, 0.1641, 0.5636], ["Ga", 0.5021, 0.5006, 0.5638], ["Ga", 0.6663, 0.8321, 0.5642], ["Ga", 0.4947, 0.9972, 0.5628], ["Ga", 0.6675, 0.33, 0.5647], ["Ga", 0.8318, 0.6637, 0.5633], ["Ga", 0.8305, 0.1632, 0.5654], ["N", 0.1641, 0.6625, 0.5519], ["N", 0.3282, 0.9959, 0.5503], ["N", 0.1675, 0.1655, 0.551], ["N", 0.3337, 0.4986, 0.5515], ["N", 0.4982, 0.8302, 0.5515], ["N", 0.502, 0.3327, 0.5516], ["N", 0.6671, 0.6667, 0.5508], ["N", 0.8308, 0.9992, 0.5511], ["N", 0.6654, 0.1637, 0.5514], ["N", 0.8338, 0.4968, 0.5516], ["N", 0.9975, 0.83, 0.5508], ["N", 0.9989, 0.3301, 0.5524], ["Ga", 0.1663, 0.6659, 0.5124], ["Ga", 0.3324, 0.9994, 0.5116], ["Ga", 0.1671, 0.1669, 0.5119], ["Ga", 0.3333, 0.4999, 0.5122], ["Ga", 0.4997, 0.8325, 0.5121], ["Ga", 0.5006, 0.3333, 0.5121], ["Ga", 0.6668, 0.6669, 0.5118], ["Ga", 0.8327, 0.0001, 0.512], ["Ga", 0.667, 0.1666, 0.5121], ["Ga", 0.8336, 0.4994, 0.5122], ["Ga", 0.9999, 0.8329, 0.5117], ["Ga", 0.9998, 0.3329, 0.5126], ["N", 0.0, 0.5, 0.499], ["N", 0.1667, 0.8333, 0.499], ["N", 0.0, 0.0, 0.499], ["N", 0.1667, 0.3333, 0.499], ["N", 0.3333, 0.6667, 0.499], ["N", 0.3333, 0.1667, 0.499], ["N", 0.5, 0.5, 0.499], ["N", 0.6667, 0.8333, 0.499], ["N", 0.5, 0.0, 0.499], ["N", 0.6667, 0.3333, 0.499], ["N", 0.8333, 0.6667, 0.499], ["N", 0.8333, 0.1667, 0.499], ["Ga", 0.0, 0.5, 0.4597], ["Ga", 0.1667, 0.8333, 0.4597], ["Ga", 0.0, 0.0, 0.4597], ["Ga", 0.1667, 0.3333, 0.4597], ["Ga", 0.3333, 0.6667, 0.4597], ["Ga", 0.3333, 0.1667, 0.4597], ["Ga", 0.5, 0.5, 0.4597], ["Ga", 0.6667, 0.8333, 0.4597], ["Ga", 0.5, 0.0, 0.4597], ["Ga", 0.6667, 0.3333, 0.4597], ["Ga", 0.8333, 0.6667, 0.4597], ["Ga", 0.8333, 0.1667, 0.4597], ["N", 0.1667, 0.6667, 0.4468], ["N", 0.3333, 1.0, 0.4468], ["N", 0.1667, 0.1667, 0.4468], ["N", 0.3333, 0.5, 0.4468], ["N", 0.5, 0.8333, 0.4468], ["N", 0.5, 0.3333, 0.4468], ["N", 0.6667, 0.6667, 0.4468], ["N", 0.8333, 1.0, 0.4468], ["N", 0.6667, 0.1667, 0.4468], ["N", 0.8333, 0.5, 0.4468], ["N", 0.0, 0.8333, 0.4468], ["N", 1.0, 0.3333, 0.4468], ["Ga", 0.1667, 0.6667, 0.4075], ["Ga", 0.3333, 1.0, 0.4075], ["Ga", 0.1667, 0.1667, 0.4075], ["Ga", 0.3333, 0.5, 0.4075], ["Ga", 0.5, 0.8333, 0.4075], ["Ga", 0.5, 0.3333, 0.4075], ["Ga", 0.6667, 0.6667, 0.4075], ["Ga", 0.8333, 1.0, 0.4075], ["Ga", 0.6667, 0.1667, 0.4075], ["Ga", 0.8333, 0.5, 0.4075], ["Ga", 0.0, 0.8333, 0.4075], ["Ga", 1.0, 0.3333, 0.4075], ["N", 0.0, 0.5, 0.3946], ["N", 0.1667, 0.8333, 0.3946], ["N", 0.0, 0.0, 0.3946], ["N", 0.1667, 0.3333, 0.3946], ["N", 0.3333, 0.6667, 0.3946], ["N", 0.3333, 0.1667, 0.3946], ["N", 0.5, 0.5, 0.3946], ["N", 0.6667, 0.8333, 0.3946], ["N", 0.5, 0.0, 0.3946], ["N", 0.6667, 0.3333, 0.3946], ["N", 0.8333, 0.6667, 0.3946], ["N", 0.8333, 0.1667, 0.3946], ["Ga", 0.0, 0.5, 0.3553], ["Ga", 0.1667, 0.8333, 0.3553], ["Ga", 0.0, 0.0, 0.3553], ["Ga", 0.1667, 0.3333, 0.3553], ["Ga", 0.3333, 0.6667, 0.3553], ["Ga", 0.3333, 0.1667, 0.3553], ["Ga", 0.5, 0.5, 0.3553], ["Ga", 0.6667, 0.8333, 0.3553], ["Ga", 0.5, 0.0, 0.3553], ["Ga", 0.6667, 0.3333, 0.3553], ["Ga", 0.8333, 0.6667, 0.3553], ["Ga", 0.8333, 0.1667, 0.3553], ["N", 0.1667, 0.6667, 0.3424], ["N", 0.3333, 1.0, 0.3424], ["N", 0.1667, 0.1667, 0.3424], ["N", 0.3333, 0.5, 0.3424], ["N", 0.5, 0.8333, 0.3424], ["N", 0.5, 0.3333, 0.3424], ["N", 0.6667, 0.6667, 0.3424], ["N", 0.8333, 1.0, 0.3424], ["N", 0.6667, 0.1667, 0.3424], ["N", 0.8333, 0.5, 0.3424], ["N", 0.0, 0.8333, 0.3424], ["N", 1.0, 0.3333, 0.3424], ["H", 0.3333, 1.0, 0.3219], ["H", 0.1667, 0.1667, 0.3219], ["H", 0.3333, 0.5, 0.3219], ["H", 0.5, 0.8333, 0.3219], ["H", 0.6667, 0.6667, 0.3219], ["H", 0.6667, 0.1667, 0.3219], ["H", 0.8333, 0.5, 0.3219], ["H", 0.0, 0.8333, 0.3219], ["H", 1.0, 0.3333, 0.3219], ["Ga", 0.9975, 0.4994, 0.0001], ["Ga", 0.1631, 0.8315, 0.9995], ["Ga", 0.9969, 0.9979, 0.9996], ["Ga", 0.1656, 0.3308, 0.0007], ["Ga", 0.3333, 0.668, 0.9993], ["Ga", 0.3314, 0.1664, 0.0004], ["Ga", 0.4991, 0.4993, 0.0014], ["Ga", 0.6667, 0.8333, 0.0002], ["Ga", 0.4984, 0.9992, 0.0006], ["Ga", 0.6647, 0.332, 0.0016], ["Ga", 0.8321, 0.665, 0.999], ["Ga", 0.831, 0.1647, 0.9992], ["N", 0.1652, 0.6658, 0.0128], ["N", 0.3316, 0.9998, 0.0125], ["N", 0.1653, 0.1652, 0.0128], ["N", 0.3308, 0.4999, 0.0128], ["N", 0.4983, 0.833, 0.0127], ["N", 0.4976, 0.3318, 0.0138], ["N", 0.6669, 0.6659, 0.0128], ["N", 0.8324, 0.9997, 0.0132], ["N", 0.6652, 0.1646, 0.0132], ["N", 0.8319, 0.4996, 0.0128], ["N", 0.9967, 0.8311, 0.0126], ["N", 0.999, 0.3318, 0.0123], ["Ga", 0.1667, 0.6667, 0.0519], ["Ga", 0.333, 0.9998, 0.052], ["Ga", 0.1664, 0.1662, 0.0522], ["Ga", 0.3329, 0.5004, 0.0522], ["Ga", 0.4998, 0.8331, 0.0521], ["Ga", 0.4996, 0.333, 0.0526], ["Ga", 0.6675, 0.667, 0.0521], ["Ga", 0.8335, 0.0001, 0.052], ["Ga", 0.6669, 0.1661, 0.0523], ["Ga", 0.8336, 0.5006, 0.0522], ["Ga", 0.9995, 0.833, 0.0518], ["Ga", 0.9996, 0.333, 0.0519], ["N", 0.0, 0.5, 0.0651], ["N", 0.1667, 0.8333, 0.0651], ["N", 0.0, 0.0, 0.0651], ["N", 0.1667, 0.3333, 0.0651], ["N", 0.3333, 0.6667, 0.0651], ["N", 0.3333, 0.1667, 0.0651], ["N", 0.5, 0.5, 0.0651], ["N", 0.6667, 0.8333, 0.0651], ["N", 0.5, 0.0, 0.0651], ["N", 0.6667, 0.3333, 0.0651], ["N", 0.8333, 0.6667, 0.0651], ["N", 0.8333, 0.1667, 0.0651], ["Ga", 0.0, 0.5, 0.1044], ["Ga", 0.1667, 0.8333, 0.1044], ["Ga", 0.0, 0.0, 0.1044], ["Ga", 0.1667, 0.3333, 0.1044], ["Ga", 0.3333, 0.6667, 0.1044], ["Ga", 0.3333, 0.1667, 0.1044], ["Ga", 0.5, 0.5, 0.1044], ["Ga", 0.6667, 0.8333, 0.1044], ["Ga", 0.5, 0.0, 0.1044], ["Ga", 0.6667, 0.3333, 0.1044], ["Ga", 0.8333, 0.6667, 0.1044], ["Ga", 0.8333, 0.1667, 0.1044], ["N", 0.1667, 0.6667, 0.1173], ["N", 0.3333, 1.0, 0.1173], ["N", 0.1667, 0.1667, 0.1173], ["N", 0.3333, 0.5, 0.1173], ["N", 0.5, 0.8333, 0.1173], ["N", 0.5, 0.3333, 0.1173], ["N", 0.6667, 0.6667, 0.1173], ["N", 0.8333, 1.0, 0.1173], ["N", 0.6667, 0.1667, 0.1173], ["N", 0.8333, 0.5, 0.1173], ["N", 0.0, 0.8333, 0.1173], ["N", 1.0, 0.3333, 0.1173], ["Ga", 0.1667, 0.6667, 0.1567], ["Ga", 0.3333, 1.0, 0.1567], ["Ga", 0.1667, 0.1667, 0.1567], ["Ga", 0.3333, 0.5, 0.1567], ["Ga", 0.5, 0.8333, 0.1567], ["Ga", 0.5, 0.3333, 0.1567], ["Ga", 0.6667, 0.6667, 0.1567], ["Ga", 0.8333, 1.0, 0.1567], ["Ga", 0.6667, 0.1667, 0.1567], ["Ga", 0.8333, 0.5, 0.1567], ["Ga", 0.0, 0.8333, 0.1567], ["Ga", 1.0, 0.3333, 0.1567], ["N", 0.0, 0.5, 0.1695], ["N", 0.1667, 0.8333, 0.1695], ["N", 0.0, 0.0, 0.1695], ["N", 0.1667, 0.3333, 0.1695], ["N", 0.3333, 0.6667, 0.1695], ["N", 0.3333, 0.1667, 0.1695], ["N", 0.5, 0.5, 0.1695], ["N", 0.6667, 0.8333, 0.1695], ["N", 0.5, 0.0, 0.1695], ["N", 0.6667, 0.3333, 0.1695], ["N", 0.8333, 0.6667, 0.1695], ["N", 0.8333, 0.1667, 0.1695], ["Ga", 0.0, 0.5, 0.2089], ["Ga", 0.1667, 0.8333, 0.2089], ["Ga", 0.0, 0.0, 0.2089], ["Ga", 0.1667, 0.3333, 0.2089], ["Ga", 0.3333, 0.6667, 0.2089], ["Ga", 0.3333, 0.1667, 0.2089], ["Ga", 0.5, 0.5, 0.2089], ["Ga", 0.6667, 0.8333, 0.2089], ["Ga", 0.5, 0.0, 0.2089], ["Ga", 0.6667, 0.3333, 0.2089], ["Ga", 0.8333, 0.6667, 0.2089], ["Ga", 0.8333, 0.1667, 0.2089], ["N", 0.1667, 0.6667, 0.2217], ["N", 0.3333, 1.0, 0.2217], ["N", 0.1667, 0.1667, 0.2217], ["N", 0.3333, 0.5, 0.2217], ["N", 0.5, 0.8333, 0.2217], ["N", 0.5, 0.3333, 0.2217], ["N", 0.6667, 0.6667, 0.2217], ["N", 0.8333, 1.0, 0.2217], ["N", 0.6667, 0.1667, 0.2217], ["N", 0.8333, 0.5, 0.2217], ["N", 0.0, 0.8333, 0.2217], ["N", 1.0, 0.3333, 0.2217], ["H", 0.3333, 1.0, 0.2423], ["H", 0.1667, 0.1667, 0.2423], ["H", 0.3333, 0.5, 0.2423], ["H", 0.5, 0.8333, 0.2423], ["H", 0.6667, 0.6667, 0.2423], ["H", 0.6667, 0.1667, 0.2423], ["H", 0.8333, 0.5, 0.2423], ["H", 0.0, 0.8333, 0.2423], ["H", 1.0, 0.3333, 0.2423], ["O", 0.8283, 0.6569, 0.9607], ["Zn", 0.1821, 0.3166, 0.6635], ["O", 0.0166, 0.4805, 0.7553], ["Zn", 0.4805, 0.3257, 0.7676], ["Zn", 0.5193, 0.5109, 0.8884], ["Ga", 0.6707, 0.6734, 0.6204], ["O", 0.9942, 0.9977, 0.5993], ["O", 0.5834, 0.0674, 0.702], ["O", 0.3156, 0.854, 0.9082], ["Zn", 0.0037, 0.313, 0.6203], ["O", 0.6051, 0.9683, 0.6462], ["Zn", 0.6022, 0.7883, 0.8935], ["O", 0.8057, 0.2756, 0.6652], ["O", 0.195, 0.4866, 0.6495], ["O", 0.3266, 0.0057, 0.6907], ["Zn", 0.3447, 0.5055, 0.6218], ["O", 0.0053, 0.1566, 0.6454], ["Ga", 0.548, 0.0916, 0.839], ["Zn", 0.1628, 0.1542, 0.6182], ["Zn", 0.3046, 0.4937, 0.8496], ["O", 0.6822, 0.4771, 0.6434], ["Ga", 0.7192, 0.3448, 0.797], ["O", 0.5972, 0.5093, 0.7507], ["O", 0.3541, 0.1926, 0.9623], ["Zn", 0.6533, 0.6635, 0.9489], ["O", 0.0461, 0.206, 0.7944], ["Ga", 0.1614, 0.1223, 0.7919], ["O", 0.8314, 0.7772, 0.7719], ["O", 0.004, 0.001, 0.9628], ["O", 0.327, 0.66, 0.6024], ["Zn", 0.5178, 0.7556, 0.8338], ["Ga", 0.274, 0.2794, 0.7198], ["Zn", 0.0283, 0.6137, 0.7253], ["O", 0.6794, 0.3289, 0.6025], ["O", 0.3988, 0.1234, 0.8355], ["O", 0.7759, 0.0425, 0.7678], ["Zn", 0.3859, 0.7369, 0.7792], ["Zn", 0.6198, 0.8223, 0.6673], ["O", 0.3194, 0.6672, 0.9619], ["O", 0.6934, 0.6396, 0.6927], ["O", 0.362, 0.3788, 0.9123], ["O", 0.542, 0.3678, 0.8705], ["O", 0.3148, 0.838, 0.6425], ["Zn", 0.1637, 0.8598, 0.8931], ["Zn", 0.9971, 0.0165, 0.8864], ["Zn", 0.3217, 0.1526, 0.6661], ["O", 0.6698, 0.172, 0.8113], ["O", 0.3651, 0.3378, 0.648], ["O", 0.4469, 0.923, 0.7584], ["Ga", 0.27, 0.7754, 0.8321], ["O", 0.5518, 0.7679, 0.7975], ["Zn", 0.8258, 0.653, 0.666], ["O", 0.1441, 0.2829, 0.7435], ["O", 0.2959, 0.3277, 0.8513], ["O", 0.3653, 0.4662, 0.7065], ["O", 0.1216, 0.5434, 0.7005], ["O", 0.3719, 0.2094, 0.7375], ["O", 0.8661, 0.0216, 0.8582], ["Zn", 0.9805, 0.034, 0.6784], ["Zn", 0.4407, 0.3237, 0.8288], ["O", 0.2735, 0.6138, 0.8308], ["Zn", 0.6734, 0.4881, 0.7173], ["O", 0.1889, 0.0523, 0.8806], ["Zn", 0.3108, 0.8244, 0.946], ["Zn", 0.6466, 0.1363, 0.6212], ["O", 0.8224, 0.6505, 0.6009], ["Zn", 0.7643, 0.815, 0.7126], ["O", 0.7874, 0.4603, 0.9077], ["O", 0.225, 0.764, 0.7947], ["O", 0.1603, 0.836, 0.9628], ["O", 0.1743, 0.33, 0.6019], ["Zn", 0.5161, 0.887, 0.7238], ["Zn", 0.7985, 0.1023, 0.885], ["O", 0.8249, 0.1507, 0.9625], ["Zn", 0.6458, 0.3069, 0.6652], ["O", 0.8245, 0.1583, 0.6034], ["O", 0.6575, 0.8251, 0.9636], ["Zn", 0.5026, 0.4887, 0.6746], ["Ga", 0.771, 0.1375, 0.6915], ["Zn", 0.7045, 0.8474, 0.7723], ["O", 0.123, 0.7981, 0.7365], ["Zn", 0.9896, 0.8598, 0.7502], ["O", 0.6598, 0.3247, 0.9644], ["Zn", 0.8244, 0.4733, 0.9469], ["O", 0.9847, 0.8268, 0.9068], ["O", 0.8649, 0.5243, 0.7974], ["Ga", 0.4483, 0.9566, 0.6693], ["Zn", 0.2897, 0.6175, 0.679], ["O", 0.3427, 0.1619, 0.6008], ["O", 0.4945, 0.498, 0.9644], ["O", 0.9705, 0.9007, 0.7089], ["O", 0.6641, 0.6663, 0.9097], ["Zn", 0.1575, 0.4961, 0.9532], ["Zn", 0.3213, 0.2467, 0.8841], ["Zn", 0.0043, 0.8426, 0.947], ["Zn", 0.9773, 0.1399, 0.9449], ["O", 0.3144, 0.5586, 0.7605], ["O", 0.99, 0.489, 0.9626], ["O", 0.9572, 0.1374, 0.9076], ["Zn", 0.1476, 0.9126, 0.7043], ["Zn", 0.4768, 0.1585, 0.7142], ["O", 0.4599, 0.8997, 0.8428], ["O", 0.3257, 0.2924, 0.7928], ["Zn", 0.4915, 0.9997, 0.8971], ["Zn", 0.481, 0.8311, 0.6184], ["Zn", 0.8283, 0.349, 0.7384], ["Ga", 0.3177, 0.9884, 0.6205], ["O", 0.5323, 0.6466, 0.6472], ["Zn", 0.6268, 0.0776, 0.7729], ["O", 0.8863, 0.2337, 0.7196], ["Zn", 0.8412, 0.9979, 0.6211], ["O", 0.8335, 0.8082, 0.6424], ["O", 0.5943, 0.4084, 0.8032], ["O", 0.1682, 0.828, 0.8526], ["O", 0.9612, 0.6004, 0.6493], ["O", 0.4766, 0.9944, 0.5996], ["O", 0.4946, 0.0062, 0.962], ["O", 0.1563, 0.9983, 0.7685], ["O", 0.609, 0.7849, 0.7354], ["O", 0.4854, 0.1316, 0.6468], ["O", 0.5129, 0.1747, 0.9138], ["O", 0.6375, 0.9574, 0.9081], ["Ga", 0.8305, 0.5003, 0.6193], ["Zn", 0.8275, 0.6478, 0.9035], ["Zn", 0.2681, 0.9124, 0.7642], ["Zn", 0.4782, 0.5844, 0.7378], ["O", 0.7821, 0.9739, 0.6875], ["O", 0.1756, 0.3316, 0.9615], ["Zn", 0.7327, 0.5891, 0.7825], ["O", 0.0934, 0.0285, 0.8238], ["Zn", 0.2233, 0.3843, 0.7803], ["O", 0.1776, 0.1801, 0.6896], ["Zn", 0.6675, 0.9869, 0.9472], ["Ga", 0.2137, 0.0104, 0.845], ["Zn", 0.0503, 0.5986, 0.7857], ["Zn", 0.501, 0.3374, 0.6195], ["Zn", 0.1589, 0.6639, 0.6247], ["O", 0.8462, 0.4881, 0.7101], ["Zn", 0.9459, 0.1689, 0.7524], ["Zn", 0.0058, 0.8502, 0.6214], ["O", 0.5003, 0.6539, 0.8664], ["O", 0.6668, 0.8275, 0.6019], ["O", 0.1776, 0.0089, 0.641], ["Zn", 0.1566, 0.4625, 0.7324], ["O", 0.6533, 0.1627, 0.8718], ["O", 0.6658, 0.2694, 0.7617], ["O", 0.4421, 0.795, 0.6884], ["Ga", 0.5055, 0.1743, 0.95], ["Zn", 0.9541, 0.462, 0.6774], ["O", 0.1556, 0.828, 0.6014], ["Ga", 0.6415, 0.31, 0.8903], ["O", 0.5418, 0.3333, 0.6929], ["Zn", 0.9591, 0.1037, 0.8267], ["Ga", 0.3463, 0.3487, 0.9479], ["O", 0.9887, 0.4869, 0.604], ["O", 0.5156, 0.5119, 0.6012]]}, "structure_after_r2scan": {"lattice_angstrom": [[9.567, 5.524, 0.0], [-9.567, 5.524, 0.0], [0.0, 0.0, 49.736]], "sites_fractional": [["Ga", 0.0006, 0.4983, 0.5656], ["Ga", 0.1648, 0.8325, 0.5643], ["Ga", 0.0002, 0.0009, 0.5633], ["Ga", 0.17, 0.3339, 0.5648], ["Ga", 0.3334, 0.6666, 0.5651], ["Ga", 0.3359, 0.1669, 0.5639], ["Ga", 0.5035, 0.503, 0.564], ["Ga", 0.6678, 0.834, 0.5642], ["Ga", 0.4964, 0.9997, 0.563], ["Ga", 0.6695, 0.3326, 0.5649], ["Ga", 0.8335, 0.666, 0.5633], ["Ga", 0.8328, 0.1654, 0.5656], ["N", 0.1657, 0.6651, 0.5521], ["N", 0.33, 0.9984, 0.5506], ["N", 0.1692, 0.168, 0.5512], ["N", 0.3354, 0.5013, 0.5516], ["N", 0.5, 0.833, 0.5516], ["N", 0.5038, 0.3352, 0.5517], ["N", 0.6686, 0.6686, 0.5509], ["N", 0.8328, 0.0011, 0.5513], ["N", 0.6674, 0.1661, 0.5516], ["N", 0.8356, 0.4991, 0.5516], ["N", 0.9994, 0.8329, 0.5511], ["N", 0.0007, 0.3324, 0.5524], ["Ga", 0.1665, 0.6663, 0.5125], ["Ga", 0.3325, 0.9997, 0.5117], ["Ga", 0.1673, 0.1672, 0.5121], ["Ga", 0.3335, 0.5002, 0.5123], ["Ga", 0.4999, 0.833, 0.5122], ["Ga", 0.5008, 0.3337, 0.5123], ["Ga", 0.6669, 0.6671, 0.5118], ["Ga", 0.833, 0.0004, 0.5121], ["Ga", 0.6673, 0.1669, 0.5123], ["Ga", 0.8339, 0.4997, 0.5122], ["Ga", 0.0001, 0.8334, 0.5119], ["Ga", 0.0, 0.3332, 0.5127], ["N", 0.0, 0.5, 0.499], ["N", 0.1667, 0.8333, 0.499], ["N", 0.0, 0.0, 0.499], ["N", 0.1667, 0.3333, 0.499], ["N", 0.3333, 0.6667, 0.499], ["N", 0.3333, 0.1667, 0.499], ["N", 0.5, 0.5, 0.499], ["N", 0.6667, 0.8333, 0.499], ["N", 0.5, 0.0, 0.499], ["N", 0.6667, 0.3333, 0.499], ["N", 0.8333, 0.6667, 0.499], ["N", 0.8333, 0.1667, 0.499], ["Ga", 0.0, 0.5, 0.4597], ["Ga", 0.1667, 0.8333, 0.4597], ["Ga", 0.0, 0.0, 0.4597], ["Ga", 0.1667, 0.3333, 0.4597], ["Ga", 0.3333, 0.6667, 0.4597], ["Ga", 0.3333, 0.1667, 0.4597], ["Ga", 0.5, 0.5, 0.4597], ["Ga", 0.6667, 0.8333, 0.4597], ["Ga", 0.5, 0.0, 0.4597], ["Ga", 0.6667, 0.3333, 0.4597], ["Ga", 0.8333, 0.6667, 0.4597], ["Ga", 0.8333, 0.1667, 0.4597], ["N", 0.1667, 0.6667, 0.4468], ["N", 0.3333, 1.0, 0.4468], ["N", 0.1667, 0.1667, 0.4468], ["N", 0.3333, 0.5, 0.4468], ["N", 0.5, 0.8333, 0.4468], ["N", 0.5, 0.3333, 0.4468], ["N", 0.6667, 0.6667, 0.4468], ["N", 0.8333, 1.0, 0.4468], ["N", 0.6667, 0.1667, 0.4468], ["N", 0.8333, 0.5, 0.4468], ["N", 0.0, 0.8333, 0.4468], ["N", 1.0, 0.3333, 0.4468], ["Ga", 0.1667, 0.6667, 0.4075], ["Ga", 0.3333, 1.0, 0.4075], ["Ga", 0.1667, 0.1667, 0.4075], ["Ga", 0.3333, 0.5, 0.4075], ["Ga", 0.5, 0.8333, 0.4075], ["Ga", 0.5, 0.3333, 0.4075], ["Ga", 0.6667, 0.6667, 0.4075], ["Ga", 0.8333, 1.0, 0.4075], ["Ga", 0.6667, 0.1667, 0.4075], ["Ga", 0.8333, 0.5, 0.4075], ["Ga", 0.0, 0.8333, 0.4075], ["Ga", 1.0, 0.3333, 0.4075], ["N", 0.0, 0.5, 0.3946], ["N", 0.1667, 0.8333, 0.3946], ["N", 0.0, 0.0, 0.3946], ["N", 0.1667, 0.3333, 0.3946], ["N", 0.3333, 0.6667, 0.3946], ["N", 0.3333, 0.1667, 0.3946], ["N", 0.5, 0.5, 0.3946], ["N", 0.6667, 0.8333, 0.3946], ["N", 0.5, 0.0, 0.3946], ["N", 0.6667, 0.3333, 0.3946], ["N", 0.8333, 0.6667, 0.3946], ["N", 0.8333, 0.1667, 0.3946], ["Ga", 0.0, 0.5, 0.3553], ["Ga", 0.1667, 0.8333, 0.3553], ["Ga", 0.0, 0.0, 0.3553], ["Ga", 0.1667, 0.3333, 0.3553], ["Ga", 0.3333, 0.6667, 0.3553], ["Ga", 0.3333, 0.1667, 0.3553], ["Ga", 0.5, 0.5, 0.3553], ["Ga", 0.6667, 0.8333, 0.3553], ["Ga", 0.5, 0.0, 0.3553], ["Ga", 0.6667, 0.3333, 0.3553], ["Ga", 0.8333, 0.6667, 0.3553], ["Ga", 0.8333, 0.1667, 0.3553], ["N", 0.1667, 0.6667, 0.3424], ["N", 0.3333, 1.0, 0.3424], ["N", 0.1667, 0.1667, 0.3424], ["N", 0.3333, 0.5, 0.3424], ["N", 0.5, 0.8333, 0.3424], ["N", 0.5, 0.3333, 0.3424], ["N", 0.6667, 0.6667, 0.3424], ["N", 0.8333, 1.0, 0.3424], ["N", 0.6667, 0.1667, 0.3424], ["N", 0.8333, 0.5, 0.3424], ["N", 0.0, 0.8333, 0.3424], ["N", 1.0, 0.3333, 0.3424], ["H", 0.3333, 1.0, 0.3219], ["H", 0.1667, 0.1667, 0.3219], ["H", 0.3333, 0.5, 0.3219], ["H", 0.5, 0.8333, 0.3219], ["H", 0.6667, 0.6667, 0.3219], ["H", 0.6667, 0.1667, 0.3219], ["H", 0.8333, 0.5, 0.3219], ["H", 0.0, 0.8333, 0.3219], ["H", 1.0, 0.3333, 0.3219], ["Ga", 0.9987, 0.5002, 0.0001], ["Ga", 0.1632, 0.8319, 0.9989], ["Ga", 0.9977, 0.9986, 0.9985], ["Ga", 0.1658, 0.3312, 0.0008], ["Ga", 0.3342, 0.6692, 0.9992], ["Ga", 0.3329, 0.1668, 0.0001], ["Ga", 0.4997, 0.4997, 0.0014], ["Ga", 0.6672, 0.8332, 0.9998], ["Ga", 0.5, 0.0006, 0.0002], ["Ga", 0.6661, 0.333, 0.0014], ["Ga", 0.8325, 0.6655, 0.9989], ["Ga", 0.8335, 0.1656, 0.9981], ["N", 0.1662, 0.6672, 0.0127], ["N", 0.3323, 1.0, 0.0122], ["N", 0.1661, 0.1651, 0.0124], ["N", 0.3316, 0.5007, 0.0128], ["N", 0.4997, 0.8343, 0.0125], ["N", 0.4986, 0.3321, 0.0137], ["N", 0.6675, 0.6664, 0.0128], ["N", 0.8336, 0.0003, 0.0126], ["N", 0.6678, 0.1656, 0.0127], ["N", 0.833, 0.5006, 0.0128], ["N", 0.9975, 0.8324, 0.0122], ["N", 0.9993, 0.332, 0.0123], ["Ga", 0.1668, 0.667, 0.0518], ["Ga", 0.333, 0.9998, 0.0518], ["Ga", 0.1663, 0.166, 0.052], ["Ga", 0.3329, 0.5005, 0.0521], ["Ga", 0.4999, 0.8334, 0.0519], ["Ga", 0.4997, 0.333, 0.0526], ["Ga", 0.6676, 0.6671, 0.052], ["Ga", 0.8337, 0.0003, 0.0517], ["Ga", 0.6673, 0.1661, 0.052], ["Ga", 0.8337, 0.5008, 0.0521], ["Ga", 0.9996, 0.8333, 0.0516], ["Ga", 0.9994, 0.3328, 0.0519], ["N", 0.0, 0.5, 0.0651], ["N", 0.1667, 0.8333, 0.0651], ["N", 0.0, 0.0, 0.0651], ["N", 0.1667, 0.3333, 0.0651], ["N", 0.3333, 0.6667, 0.0651], ["N", 0.3333, 0.1667, 0.0651], ["N", 0.5, 0.5, 0.0651], ["N", 0.6667, 0.8333, 0.0651], ["N", 0.5, 0.0, 0.0651], ["N", 0.6667, 0.3333, 0.0651], ["N", 0.8333, 0.6667, 0.0651], ["N", 0.8333, 0.1667, 0.0651], ["Ga", 0.0, 0.5, 0.1044], ["Ga", 0.1667, 0.8333, 0.1044], ["Ga", 0.0, 0.0, 0.1044], ["Ga", 0.1667, 0.3333, 0.1044], ["Ga", 0.3333, 0.6667, 0.1044], ["Ga", 0.3333, 0.1667, 0.1044], ["Ga", 0.5, 0.5, 0.1044], ["Ga", 0.6667, 0.8333, 0.1044], ["Ga", 0.5, 0.0, 0.1044], ["Ga", 0.6667, 0.3333, 0.1044], ["Ga", 0.8333, 0.6667, 0.1044], ["Ga", 0.8333, 0.1667, 0.1044], ["N", 0.1667, 0.6667, 0.1173], ["N", 0.3333, 1.0, 0.1173], ["N", 0.1667, 0.1667, 0.1173], ["N", 0.3333, 0.5, 0.1173], ["N", 0.5, 0.8333, 0.1173], ["N", 0.5, 0.3333, 0.1173], ["N", 0.6667, 0.6667, 0.1173], ["N", 0.8333, 1.0, 0.1173], ["N", 0.6667, 0.1667, 0.1173], ["N", 0.8333, 0.5, 0.1173], ["N", 0.0, 0.8333, 0.1173], ["N", 1.0, 0.3333, 0.1173], ["Ga", 0.1667, 0.6667, 0.1567], ["Ga", 0.3333, 1.0, 0.1567], ["Ga", 0.1667, 0.1667, 0.1567], ["Ga", 0.3333, 0.5, 0.1567], ["Ga", 0.5, 0.8333, 0.1567], ["Ga", 0.5, 0.3333, 0.1567], ["Ga", 0.6667, 0.6667, 0.1567], ["Ga", 0.8333, 1.0, 0.1567], ["Ga", 0.6667, 0.1667, 0.1567], ["Ga", 0.8333, 0.5, 0.1567], ["Ga", 0.0, 0.8333, 0.1567], ["Ga", 1.0, 0.3333, 0.1567], ["N", 0.0, 0.5, 0.1695], ["N", 0.1667, 0.8333, 0.1695], ["N", 0.0, 0.0, 0.1695], ["N", 0.1667, 0.3333, 0.1695], ["N", 0.3333, 0.6667, 0.1695], ["N", 0.3333, 0.1667, 0.1695], ["N", 0.5, 0.5, 0.1695], ["N", 0.6667, 0.8333, 0.1695], ["N", 0.5, 0.0, 0.1695], ["N", 0.6667, 0.3333, 0.1695], ["N", 0.8333, 0.6667, 0.1695], ["N", 0.8333, 0.1667, 0.1695], ["Ga", 0.0, 0.5, 0.2089], ["Ga", 0.1667, 0.8333, 0.2089], ["Ga", 0.0, 0.0, 0.2089], ["Ga", 0.1667, 0.3333, 0.2089], ["Ga", 0.3333, 0.6667, 0.2089], ["Ga", 0.3333, 0.1667, 0.2089], ["Ga", 0.5, 0.5, 0.2089], ["Ga", 0.6667, 0.8333, 0.2089], ["Ga", 0.5, 0.0, 0.2089], ["Ga", 0.6667, 0.3333, 0.2089], ["Ga", 0.8333, 0.6667, 0.2089], ["Ga", 0.8333, 0.1667, 0.2089], ["N", 0.1667, 0.6667, 0.2217], ["N", 0.3333, 1.0, 0.2217], ["N", 0.1667, 0.1667, 0.2217], ["N", 0.3333, 0.5, 0.2217], ["N", 0.5, 0.8333, 0.2217], ["N", 0.5, 0.3333, 0.2217], ["N", 0.6667, 0.6667, 0.2217], ["N", 0.8333, 1.0, 0.2217], ["N", 0.6667, 0.1667, 0.2217], ["N", 0.8333, 0.5, 0.2217], ["N", 0.0, 0.8333, 0.2217], ["N", 1.0, 0.3333, 0.2217], ["H", 0.3333, 1.0, 0.2423], ["H", 0.1667, 0.1667, 0.2423], ["H", 0.3333, 0.5, 0.2423], ["H", 0.5, 0.8333, 0.2423], ["H", 0.6667, 0.6667, 0.2423], ["H", 0.6667, 0.1667, 0.2423], ["H", 0.8333, 0.5, 0.2423], ["H", 0.0, 0.8333, 0.2423], ["H", 1.0, 0.3333, 0.2423], ["O", 0.828, 0.6574, 0.9606], ["Zn", 0.1947, 0.3348, 0.6645], ["O", 0.0441, 0.4983, 0.7559], ["Zn", 0.4901, 0.3478, 0.7704], ["Zn", 0.4937, 0.488, 0.8859], ["Ga", 0.6745, 0.6786, 0.6206], ["O", 0.9991, 0.0056, 0.6001], ["O", 0.5975, 0.0849, 0.702], ["O", 0.3228, 0.8654, 0.9083], ["Zn", 0.0072, 0.3189, 0.6211], ["O", 0.6159, 0.9786, 0.6457], ["Zn", 0.6042, 0.7853, 0.8939], ["O", 0.8179, 0.2922, 0.6654], ["O", 0.2062, 0.503, 0.6495], ["O", 0.3393, 0.024, 0.6917], ["Zn", 0.3509, 0.5135, 0.622], ["O", 0.0186, 0.1732, 0.6466], ["Ga", 0.5604, 0.1016, 0.8392], ["Zn", 0.1675, 0.163, 0.6192], ["Zn", 0.3105, 0.5179, 0.8488], ["O", 0.6881, 0.4866, 0.6433], ["Ga", 0.7355, 0.3544, 0.7971], ["O", 0.6172, 0.5262, 0.7521], ["O", 0.3567, 0.1933, 0.9619], ["Zn", 0.652, 0.6611, 0.948], ["O", 0.0552, 0.2195, 0.7958], ["Ga", 0.1817, 0.1484, 0.7949], ["O", 0.849, 0.7927, 0.7745], ["O", 0.0035, 0.0004, 0.9615], ["O", 0.3319, 0.6676, 0.6025], ["Zn", 0.5569, 0.79, 0.8347], ["Ga", 0.2917, 0.2949, 0.7215], ["Zn", 0.051, 0.6349, 0.7274], ["O", 0.6835, 0.3346, 0.6026], ["O", 0.4178, 0.1441, 0.8382], ["O", 0.795, 0.0561, 0.7668], ["Zn", 0.4056, 0.7597, 0.7791], ["Zn", 0.6305, 0.8339, 0.6675], ["O", 0.321, 0.6705, 0.9618], ["O", 0.7089, 0.6552, 0.6934], ["O", 0.3436, 0.3799, 0.9131], ["O", 0.6003, 0.4151, 0.8677], ["O", 0.3237, 0.847, 0.6435], ["Zn", 0.1674, 0.869, 0.8936], ["Zn", 0.9742, 0.9793, 0.8843], ["Zn", 0.3279, 0.1631, 0.6666], ["O", 0.6815, 0.1793, 0.8114], ["O", 0.3724, 0.3473, 0.6486], ["O", 0.4635, 0.9422, 0.7582], ["Ga", 0.2784, 0.7851, 0.8329], ["O", 0.5704, 0.7924, 0.7982], ["Zn", 0.8332, 0.663, 0.6659], ["O", 0.1632, 0.3028, 0.7449], ["O", 0.3266, 0.3667, 0.8582], ["O", 0.3816, 0.4803, 0.7082], ["O", 0.1381, 0.5647, 0.7008], ["O", 0.3913, 0.2285, 0.7398], ["O", 0.8561, 0.0076, 0.8572], ["Zn", 0.995, 0.0604, 0.6816], ["Zn", 0.4709, 0.3476, 0.8336], ["O", 0.2269, 0.6012, 0.8324], ["Zn", 0.6907, 0.5035, 0.7183], ["O", 0.1815, 0.0583, 0.8824], ["Zn", 0.3138, 0.8289, 0.9458], ["Zn", 0.6525, 0.1446, 0.621], ["O", 0.8255, 0.6549, 0.6008], ["Zn", 0.7808, 0.8319, 0.7131], ["O", 0.8022, 0.4618, 0.9081], ["O", 0.2457, 0.7828, 0.7952], ["O", 0.1582, 0.835, 0.9621], ["O", 0.1785, 0.3372, 0.6021], ["Zn", 0.5324, 0.9041, 0.7239], ["Zn", 0.8107, 0.1079, 0.884], ["O", 0.8334, 0.1514, 0.9611], ["Zn", 0.6547, 0.3183, 0.6657], ["O", 0.8294, 0.1625, 0.6036], ["O", 0.6575, 0.8239, 0.9631], ["Zn", 0.5128, 0.5017, 0.6759], ["Ga", 0.7846, 0.1538, 0.6916], ["Zn", 0.7215, 0.861, 0.7724], ["O", 0.1389, 0.8203, 0.7383], ["Zn", 0.0093, 0.8831, 0.7535], ["O", 0.6629, 0.3276, 0.9643], ["Zn", 0.8291, 0.4761, 0.9467], ["O", 0.9737, 0.8179, 0.905], ["O", 0.8842, 0.533, 0.7976], ["Ga", 0.4604, 0.973, 0.6699], ["Zn", 0.2972, 0.6458, 0.677], ["O", 0.347, 0.1679, 0.6011], ["O", 0.4944, 0.4974, 0.9644], ["O", 0.9868, 0.9279, 0.7122], ["O", 0.6486, 0.6505, 0.9089], ["Zn", 0.161, 0.4987, 0.9532], ["Zn", 0.2083, 0.2448, 0.8889], ["Zn", 0.9993, 0.8381, 0.946], ["Zn", 0.9884, 0.1462, 0.9429], ["O", 0.3358, 0.5794, 0.7614], ["O", 0.9931, 0.4901, 0.9629], ["O", 0.9969, 0.1562, 0.9036], ["Zn", 0.1621, 0.9358, 0.7067], ["Zn", 0.4931, 0.1765, 0.7155], ["O", 0.4691, 0.9086, 0.8429], ["O", 0.3411, 0.3225, 0.7967], ["Zn", 0.5028, 0.0066, 0.8972], ["Zn", 0.4872, 0.8382, 0.6188], ["Zn", 0.8555, 0.3668, 0.7392], ["Ga", 0.3225, 0.9947, 0.6209], ["O", 0.5396, 0.6554, 0.6479], ["Zn", 0.6461, 0.0913, 0.7727], ["O", 0.908, 0.2497, 0.7187], ["Zn", 0.8435, 0.0022, 0.6221], ["O", 0.837, 0.8155, 0.642], ["O", 0.6101, 0.4167, 0.8038], ["O", 0.1852, 0.8498, 0.8534], ["O", 0.9679, 0.6107, 0.6493], ["O", 0.4802, 1.0, 0.5998], ["O", 0.4988, 0.0104, 0.9615], ["O", 0.1771, 0.022, 0.7718], ["O", 0.6244, 0.8012, 0.7356], ["O", 0.4948, 0.1421, 0.647], ["O", 0.5264, 0.1837, 0.913], ["O", 0.6526, 0.963, 0.9075], ["Ga", 0.8362, 0.5077, 0.6195], ["Zn", 0.8115, 0.6346, 0.9007], ["Zn", 0.2851, 0.9322, 0.766], ["Zn", 0.4986, 0.6009, 0.7389], ["O", 0.7934, 0.9883, 0.6873], ["O", 0.1741, 0.3309, 0.9618], ["Zn", 0.7566, 0.6017, 0.7834], ["O", 0.1144, 0.0585, 0.8272], ["Zn", 0.2337, 0.4053, 0.7814], ["O", 0.1928, 0.1987, 0.691], ["Zn", 0.6705, 0.9875, 0.9471], ["Ga", 0.2334, 0.0344, 0.848], ["Zn", 0.074, 0.6052, 0.7884], ["Zn", 0.5058, 0.3435, 0.62], ["Zn", 0.1641, 0.6699, 0.6249], ["O", 0.8667, 0.5085, 0.7121], ["Zn", 0.9654, 0.1854, 0.7522], ["Zn", 0.0123, 0.8589, 0.6222], ["O", 0.5049, 0.668, 0.8646], ["O", 0.6683, 0.8303, 0.6018], ["O", 0.1854, 0.0173, 0.6415], ["Zn", 0.1859, 0.4864, 0.7317], ["O", 0.6686, 0.1696, 0.8717], ["O", 0.6919, 0.2835, 0.7617], ["O", 0.4556, 0.8133, 0.6886], ["Ga", 0.5104, 0.1791, 0.949], ["Zn", 0.9635, 0.4784, 0.6791], ["O", 0.1604, 0.8341, 0.6019], ["Ga", 0.6545, 0.3188, 0.8893], ["O", 0.5572, 0.3503, 0.6938], ["Zn", 0.9595, 0.1035, 0.8264], ["Ga", 0.3456, 0.3487, 0.9483], ["O", 0.9922, 0.4916, 0.6041], ["O", 0.5181, 0.5167, 0.6014]]}, "definitions": "The barrier for holes is the channel's valence edge less the insulator's, and that for electrons is the insulator's conduction edge less the channel's. By our own rule, the glass's valence edge passes over one filled level for every 20 anions, which in oxides usually puts it 0.2 to 0.7 eV under the highest, and with nitrogen can put it further. Its conduction edge passes over up to as many empty levels that are spread over fewer than ten atoms.", "run_times": ["r²SCAN and HSE06 on the channel's crystal (4 atoms): 11 s on 16 vCPUs (Intel Xeon).", "melt, quench and vibrations of the glass with PET-MAD, 6 runs (147 atoms): 1,848 to 3,832 s each on 4 vCPUs (AMD EPYC, Intel Xeon).", "r²SCAN relaxation of the glass in the DFT code, 6 runs (147 atoms): 253 to 1,046 s each on 16 vCPUs (Intel Xeon).", "levels of the glass in the DFT code, once with HSE06 and twice with dielectric-dependent PBE0, 6 runs (147 atoms): 1,104 to 1,417 s each on 16 vCPUs (Intel Xeon).", "melt and quench of the insulator on the channel with PET-MAD, 10 runs (324 atoms): 1,195 to 1,860 s each on 16 vCPUs (AMD EPYC, Intel Xeon).", "r²SCAN relaxation of the stack in the DFT code, 10 runs (414 atoms): 522 to 1,761 s each on 16 vCPUs (Intel Xeon)."]}